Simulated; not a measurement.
{"formula": "Zr8Ge2C3N3", "space_group": "P-3m1", "property": "plasma frequency and Fermi velocity", "method": {"name": "r²SCAN", "program": "The DFT code and BoltzTraP2 26.3.1", "known_error": "In our tests on 28 metals, its plasma frequencies missed the measured ones by 13% in the median and were mostly too high, most of all in the magnets Fe and FeSn, at 1.7 and 2.6 times the measured."}, "notes": ["BoltzTraP2 interpolated the bands from 842 irreducible k-points. The sums over the Fermi surface are at 300 K, without spin–orbit coupling. The plasma frequency is Drude's, unscreened. All electrons are taken to have one mean free path λ, which isn't calculated. Correlations that make electrons heavier are left out."], "structure": {"cell": {"a": 3.305, "c": 24.309}, "sites": [["Zr", "2c", 0, 0, 0.1641], ["Zr", "2c", 0, 0, 0.3411], ["Zr", "2d", "1/3", "2/3", 0.0546], ["Zr", "2d", "1/3", "2/3", 0.4447], ["Ge", "2d", "1/3", "2/3", 0.2525], ["C", "1a", 0, 0, 0], ["C", "2d", "1/3", "2/3", 0.8856], ["N", "1b", 0, 0, 0.5], ["N", "2d", "1/3", "2/3", 0.6069]], "relaxed_in": "r²SCAN", "starting_structure": "a calculated one from the Open Quantum Materials Database"}, "values": {"plasma_frequency_eV": 3.59, "rms_fermi_velocity_1e5_m_per_s": 4.75, "resistivity_times_mean_free_path_1e-16_ohm_m2": 20.2, "lowest_plasma_frequency_eV": 2.66, "highest_plasma_frequency_eV": 3.97, "resistivity_times_mean_free_path_along_best_axis_1e-16_ohm_m2": 17.2, "resistivity_times_mean_free_path_along_worst_axis_1e-16_ohm_m2": 31.0}, "ground_state": {"method": "r²SCAN", "program": "dft", "energy_above_hull_meV_per_atom": 82, "magnetic_order": "none"}, "notes_on_the_results": {"notes": ["The plasma frequency is 3.97 eV in the ab plane and 2.66 along c, with a root mean square of 3.59. On their own k-mesh, these sums have 0.31 states per eV and atom at the Fermi level.", "The resistivity times λ is 17.2 × 10⁻¹⁶ Ω m² in the ab plane and 31.0 along c, with a harmonic mean of 20.2."]}, "run_times": {"this_property": ["r²SCAN single point with band energies, 7 runs (16 atoms, 288 k-points): from 10 s (bands at 48 k-points) to 62 s (bands at 320 k-points) on 16 vCPUs, summing to 2.6 min.", "BoltzTraP2, band interpolation and Boltzmann transport, 4 runs (16 atoms, 8 bands): from 5 s (48 irreducible k-points) to 10 s (842 irreducible k-points) on 4 vCPUs (AMD EPYC), summing to 27 s.", "Together these used 43 vCPU-minutes."]}}